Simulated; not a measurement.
{"formula": "BiAsO4", "space_group": "P2_1/c", "property": "point defect", "of": {"defect": "interstitial O"}, "method": {"name": "DD-RSH-CAM supercell at one k-point, with the atoms held where r²SCAN left them after a search in PBEsol, and corrected for its size", "program": "VASP 6.6.1, with our DFT code for the band gap and the permittivities, and pydefect 0.10.1 for the correction"}, "notes": ["Charges from +2 to −2 were calculated, in a supercell of 72 atoms whose images lie 9.9 Å apart. There, at one mean-value k-point, away from Γ, VASP relaxed 17 defect structures with PBEsol, and then, with r²SCAN, the best at each charge that the defect held. A relaxation stops, often at its first step in the second functional, once it is predicted to gain under 4 meV more in the first or 8 meV in the second, and that gain is counted. One that runs out of steps may have up to 50 meV left. The size correction (after Kumagai and Oba) uses a static permittivity of 23 to 73 by axis.", "Each charge's spin was chosen at a k-point that splits degenerate levels, and in PBEsol unless another came close there, so a higher one may be the true one. Only its likeliest places were calculated, so a lower one may have been missed. Only the nearest neighbours are listed, so longer bonds may be left out.", "The remaining notes are on the crystal's structure and ground state.", "With spin–orbit coupling a gap in r²SCAN is usually too narrow, so it needn't be nearer the real one than the gap without."], "caution": "Some of these results are doubtful; see the notes after them.", "values": {"host_band_gap_eV": 5.82, "stable_charges": [2, 1, 0, -2], "transition_levels": [{"charges": "+2/+1", "above_valence_band_eV": 1.79, "below_conduction_band_eV": 4.03}, {"charges": "+1/0", "above_valence_band_eV": 1.87, "below_conduction_band_eV": 3.94}, {"charges": "0/-2", "above_valence_band_eV": 3.0, "below_conduction_band_eV": 2.82}]}, "structure": {"cell": {"a": 6.744, "b": 7.206, "c": 8.301, "beta": 126.66}, "sites": [["Bi", "4e", 0.1971, 0.1323, 0.2824], ["As", "4e", 0.3137, 0.6636, 0.202], ["O", "4e", 0.1347, 0.6433, 0.6124], ["O", "4e", 0.1629, 0.5035, 0.2372], ["O", "4e", 0.3599, 0.6018, 0.0267], ["O", "4e", 0.3878, 0.2076, 0.1084]], "relaxed_in": "r²SCAN", "starting_structure": "a measured one from the Crystallography Open Database"}, "ground_state": {"method": "r²SCAN", "program": "our DFT code", "energy_above_hull_meV_per_atom": 0, "magnetic_order": "none"}, "notes_on_the_results": {"notes": ["VASP then ran DD-RSH-CAM on five of the defect's structures and on the perfect cell, with the atoms held. Those are the states that were stable in r²SCAN or might become so, and the hybrid hasn't tested any other charge. The valence-band top is the perfect cell's highest level, moved by r²SCAN's step from its k-point to the true top, and the gap of 5.8 eV is DD-RSH-CAM's by our DFT code. These values leave out spin–orbit coupling, which narrows the ground state's gap by 0.48 eV. DD-RSH-CAM's share of exact exchange falls from 100% at short range to 22% at long range, which is the inverse of the crystal's electronic permittivity, and is half way between at 0.4 Å.", "As the Fermi level rises through the gap, the defect's charge goes from +2 to +1, then 0, then −2. (+2/+1) lies 1.79 eV above the valence-band top and 4.03 eV below the conduction-band bottom. (+1/0) lies 1.87 eV above the valence-band top and 3.94 eV below the conduction-band bottom. (0/−2) lies 3.00 eV above the valence-band top and 2.82 eV below the conduction-band bottom. It takes more than one electron at once (negative U), and there the charge −1 lies 0.48 eV higher.", "Counting from the valence-band top, the study from r²SCAN's energies, in HSE06's gap of 4.8 eV, has (+2/0) at 1.05 eV; (0/−2) at 2.10 eV. That puts (+2/0) 3.77 eV and (0/−2) 2.72 eV below HSE06's conduction-band bottom.", "At a charge of −2, it has 1 As at 1.72 Å and 1 Bi at 2.22 Å, and one O atom has moved 0.9 Å away from it. At a charge of 0, it has 1 O at 1.47 Å and 1 As at 1.75 Å. At a charge of +1, with one unpaired electron and 75% of the atoms' spin on one O, it has 1 O at 1.38 Å. At a charge of +2, it has 2 O at 1.45 to 1.49 Å.", "At a charge of +2, DD-RSH-CAM leaves a force of 2.3 eV/Å, net of any in the perfect cell, on an atom, so that state might gain up to some tenths of an eV by relaxing.", "The charge +1 is stable by only 0.04 eV, which is within this method's error, so it may not be stable at all. In our tests on nine oxides of Zn, Cd or main-group metals, DD-RSH-CAM's gap was always wider than the measured one, by 0.7 eV on average. So this gap may be too wide, and levels may lie nearer one edge or both than is given.", "Another form of this crystal is 1 meV per atom lower, so this one may be unstable to a distortion that this supercell can't hold.", "The remaining notes are on the crystal's structure and ground state.", "Without spin–orbit coupling, a wide gap in r²SCAN of an oxide of Bi is typically within about 10% of the measured edge of absorption."], "on_the_method": {"known_error": "This sort of defect wasn't checked systematically, but donors' levels deeper than 0.1 eV were 0.4 eV from measured ones on average, and anion vacancies' 0.2 eV."}}, "run_times": {"this_property": ["Our DFT code, r²SCAN DFPT permittivity and Born charges with their ground state (24 atoms, 36 k-points, further k-points of its own for the field's response): 29 s on 16 vCPUs (AMD EPYC).", "Our DFT code, RPA@r²SCAN dielectric matrix at one q-point with its ground state (24 atoms, 2 k-points, 1,350 empty bands, 150 eV screening cutoff): 41 s on 16 vCPUs (AMD EPYC).", "Our DFT code, DD-RSH-CAM single point (24 atoms, 20 k-points): 73 s on 16 vCPUs (AMD EPYC).", "Our DFT code, DD-RSH-CAM's screened stand-in single point with band energies (24 atoms, 20 k-points, bands at 5 k-points): 2.1 min on 16 vCPUs (AMD EPYC).", "Our DFT code, r²SCAN single point (24 atoms, 36 k-points): 14 s on 4 vCPUs (AMD EPYC).", "Our DFT code, HSE06 single point with band energies (24 atoms, 20 k-points, bands at 5 k-points): 2.2 min on 16 vCPUs (AMD EPYC).", "Our DFT code, r²SCAN single point with band energies (24 atoms, 60 k-points, bands at 4 k-points): 23 s on 4 vCPUs (AMD EPYC).", "Our DFT code, r²SCAN DFPT Γ-point phonons, permittivity and Born charges with their ground state (24 atoms, 36 k-points, further k-points of its own for the field's response): 76 s on 16 vCPUs (AMD EPYC).", "pydefect, finite-size charge corrections, 20 runs: 2 to 3 s each on 4 vCPUs, summing to 51 s.", "Its runs, timed or not, include those on the perfect crystal, and the semilocal search for the defect's structures."]}}